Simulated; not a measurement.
{"formula": "Rh5Ga2Si", "space_group": "Pbam", "property": "optical response and colour of a metal", "method": {"name": "r²SCAN", "program": "dft", "known_error": "In our tests on 21 metals, its reflectance near 633 nm missed the measured one by 4 percentage points in the median, but by 19 to 28 in copper, TiN and AuAl₂, and in an earlier test by 38 in VN."}, "notes": ["The spectrum is that of independent particles, without local fields or spin–orbit coupling. The free electrons' damping isn't calculated, but taken as 0.1 eV. The transitions between bands are smeared by 0.1 eV, and their lifetimes, which would smooth peaks and dips, are left out.", "A reflectance is a flat surface's at normal incidence, and the colour is that of its mirror reflection in daylight. They and ε are means over polarisations. The film is free-standing and has that mean ε, and the sunlight is AM1.5G. The sphere is far smaller than the wavelength, and a value for a range is a mean over photon energy. The dip is the lowest clear local minimum from 390 to 750 nm, and its place is only rough.", "The lowest plasmon is taken as the first energy at which ε₁ rises through zero with an ε₂ under 2, or under 5 if that zero is sharp. The strongest peak of energy loss can lie far higher. Over 8 eV ε₁ often grazes zero, so the plasmon can be many eV wide, and another zero could have counted. Its energy hasn't been tested against measurement."], "structure": {"cell": {"a": 5.272, "b": 10.067, "c": 4.055}, "sites": [["Rh", "2a", 0, 0, 0], ["Rh", "4g", 0.1354, 0.276, 0], ["Rh", "4h", 0.163, 0.6058, 0.5], ["Ga", "4h", 0.1328, 0.8593, 0.5], ["Si", "2c", 0, 0.5, 0]], "relaxed_in": "r²SCAN", "starting_structure": "a calculated one from the Alexandria database"}, "values": {"unscreened_plasma_energy_of_free_electrons_eV": 2.8, "least_unscreened_plasma_energy_over_polarisations_eV": 2.21, "polarisation_of_plasmon_and_onset": "along c", "lowest_plasmon_eV": 20.24, "interband_onset_eV": null, "reflectance_percent": {"450 nm": 58, "550 nm": 63, "633 nm": 60, "650 nm": 59}, "permittivity_at_633_nm": {"ε1": 1.2, "ε2": 31}, "dip_in_reflectance": {"wavelength_nm": 670, "reflectance_percent": 59}, "interband_ε2": {"0.5 eV": 54, "0.75 eV": 62, "1 eV": 48, "1.25 eV": 36, "1.5 eV": 34, "2 eV": 31, "3 eV": 13, "5 eV": 7.0}, "colour_CIELAB": {"L*": 83, "a*": -2, "b*": 3, "C*": 4}, "sunlight_absorbed_by_an_opaque_piece_percent": 39, "daylight_through_a_10_nm_film_percent": 16, "width_of_hyperbolic_range_eV": 0.0, "absorption_of_a_small_sphere_in_water_um2_per_um3": {"400 to 700 nm": 13, "700 to 1350 nm": 3.8}, "mean_interband_ε2_from_800_to_2500_nm": 47}, "ground_state": {"method": "r²SCAN", "program": "dft", "energy_above_hull_meV_per_atom": 0, "magnetic_order": "none"}, "notes_on_the_results": {"notes": ["The free electrons' plasma energy is 2.80 eV (2.5 along a, 2.2 along b and 3.5 along c). The plasmon is given for light polarised along c, where the crystal conducts best. That polarisation's ε₁ first rises through zero at 0.69 eV, but with an ε₂ of 58 that is too damped to count as a plasmon. The lowest zero that is sharp, or has little loss, is the plasmon at 20.24 eV.", "For light polarised along c, the ε₂ of the transitions between bands is already over 1 at 0.3 eV, the lowest energy that is looked at, so no onset is given. A clear window, in which it stays under 1 just above the plasmon, is looked for only where the plasmon lies under 5 eV.", "At 633 nm, by axis, ε is 1.4 + 26i along a, 3.0 + 34i along b and −0.82 + 35i along c. Depending on the polarisation, it reflects 57% along a, 60% along b and 63% along c, a contrast of 6 points.", "The absorption of a small sphere of it in water has no strong, clear peak between 0.5 and 5 eV, but rises to 50 μm² per μm³ by 5 eV. The sphere's plasmon needs ε₁ near −3.5 and a small ε₂.", "From 0.78 eV to 1.80 eV, ε₁ is negative for one polarisation and positive for another, and that is the widest of several such stretches. But to count as hyperbolic it has to be larger in size than ε₂ in both, and no such range is 0.05 eV wide. Within that stretch it comes nearest at 1.48 eV, where ε is −6.9 + 33i along a, 7.0 + 40i along b and 11 + 32i along c."]}, "run_times": {"this_property": ["r²SCAN single point with independent-particle optics (16 atoms, 288 k-points, 144-point k-mesh for the optics, 236 bands, k·p interpolation between the k-points): 3.2 min on 4 vCPUs (AMD EPYC)."]}}